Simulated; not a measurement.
{"formula": "Ni5Pt6Ga", "space_group": "Cmmm", "property": "electric field gradients and quadrupole couplings", "method": {"name": "r²SCAN", "program": "our DFT code", "known_error": "These runs use our DFT code's usual PAW data, as the ground state did."}, "notes": ["The gradients are for atoms at rest. Vzz is the tensor's principal value of largest size. A coupling is the size of eQVzz/h, for the isotope's tabulated quadrupole moment Q (Stone, IAEA, INDC(NDS)-0833, 2021). A site's number counts its element's sites in the structure's order.", "Spin–orbit coupling is left out, which can move the gradients at and beside Pt. In our tests it moved some heavy elements' by next to nothing, and Bi's in Bi₂Se₃ by over half.", "The gradients are those of the magnetic state, whose order, uneven filling of the orbitals or slight distortion can give a site a gradient or an asymmetry that the structure's symmetry forbids. Where it makes a site's atoms differ, the largest is given. An NQR line leaves out the hyperfine field of that order, which would split it.", "The remaining notes are on the crystal's structure and ground state.", "r²SCAN can give a metal moments that are too large, or that the real one lacks, and can choose the wrong order."], "caution": "Some of these results are doubtful; see the notes after them.", "structure": {"cell": {"a": 3.875, "b": 11.594, "c": 7.129}, "sites": [["Ni", "2a", 0, 0, 0], ["Ni", "4i", 0, 0.3331, 0], ["Ni", "4j", 0, 0.331, 0.5], ["Pt", "4l", 0, 0.5, 0.2463], ["Pt", "8n", 0, 0.1675, 0.2492], ["Ga", "2d", 0, 0, 0.5]], "relaxed_in": "r²SCAN", "starting_structure": "a calculated one from the Alexandria database"}, "values": {"sites": {"Ni1": {"Vzz_1e21_V_per_m2": -6.44, "asymmetry": 0.28, "isotope": "61Ni", "quadrupole_coupling_size_MHz": 25.2, "highest_NQR_line_MHz": 12.8}, "Ni2": {"Vzz_1e21_V_per_m2": 4.39, "asymmetry": 0.55, "isotope": "61Ni", "quadrupole_coupling_size_MHz": 17.2, "highest_NQR_line_MHz": 9.02}, "Ni3": {"Vzz_1e21_V_per_m2": 2.4, "asymmetry": 0.21, "isotope": "61Ni", "quadrupole_coupling_size_MHz": 9.39, "highest_NQR_line_MHz": 4.73}, "Pt1": {"Vzz_1e21_V_per_m2": 10.6, "asymmetry": 0.87, "Vzz_axis": "along c"}, "Pt2": {"Vzz_1e21_V_per_m2": 8.69, "asymmetry": 0.47, "Vzz_axis": "at 55° to its shortest bond (to Ni)"}, "Ga": {"Vzz_1e21_V_per_m2": -2.41, "asymmetry": 0.33, "isotope": "69Ga", "quadrupole_coupling_size_MHz": 9.97, "highest_NQR_line_MHz": 5.08}}}, "ground_state": {"method": "r²SCAN", "program": "our DFT code", "energy_above_hull_meV_per_atom": 5, "magnetic_order": "ferromagnetic"}, "notes_on_the_results": {"notes": ["By Löwdin's projections in our DFT code, Pt1's d orbitals hold 9.03 electrons, and dxy + dx²−y² − (dxz + dyz)/2 − dz² is −0.07, with z along the axis of Vzz; Pt2's d orbitals hold 9.03 electrons, and dxy + dx²−y² − (dxz + dyz)/2 − dz² is −0.08, with z along the axis of Vzz. These counts move charge from anions to cations, so they compare only between sites with like neighbours, and to about 0.03 electron. A positive imbalance makes Vzz more positive, but uneven p orbitals, which aren't counted, often outweigh it.", "The gradient at Pt1 and Pt2 is what is left of large parts that cancel.", "The gradient at Ni1, Ni2 and Ni3 is less sure than the known error says. In our repeats of gradients over 0.3 × 10²¹ V/m² that passed our other checks, our DFT code's and VASP's sizes differed by over a quarter at 17 of 48 sites of Ni, against 4% of the sites of most other elements.", "At Ni1, Ni2, Ni3 and Ga, a coarser mesh of k-points may change the gradient by up to a quarter, or by 0.04 × 10²¹ V/m² where it is small.", "We haven't compared a gradient at Pt1 and Pt2 with measurement, so the known error doesn't cover it.", "Where the asymmetry is near 1, Vzz's sign and axis say little."]}, "run_times": {"this_property": ["Our DFT code, r²SCAN single point with electric field gradients (12 atoms, 1,152 k-points, spin-polarised): 2.6 min on 16 vCPUs (Intel Xeon).", "Our DFT code, r²SCAN single point with electric field gradients on a coarser k-mesh as a check (12 atoms, 540 k-points, spin-polarised): 4.6 min on 4 vCPUs (Intel Xeon).", "Our DFT code, r²SCAN single point (12 atoms, 600 k-points, spin-polarised): 62 s on 16 vCPUs (AMD EPYC).", "Together these used 76 vCPU-minutes."]}}